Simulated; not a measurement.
{"formula": "Sc8FeSn2", "space_group": "Immm", "property": "orbital make-up of the electronic states", "method": {"name": "r²SCAN, with Löwdin's projections of the states", "program": "our DFT code", "known_error": "In our tests on 61 crystals, our DFT code and VASP agreed within 0.05 eV on a centre and 1 point on a share nine times in ten, but another choice of orbitals often changes a share by 10 to 60% of itself, and typically moves a centre by 0.1 eV, or by 0.3 for an early metal's d and 0.7 for a metal's p."}, "notes": ["Our DFT code projects the states on free atoms' orbitals, made orthogonal by Löwdin's method, and our own script averages over energy, so counts and shares are approximate.", "A shell's centre is the mean energy of the middle 80% of its filled states, over all its element's atoms, and its marks are the means around their 10% and 90% points. Its count includes its share of the bonds, so a formally empty shell has one too.", "Energies are from the Fermi level, and states are counted down to −12 eV, or −17 for Sc 3d, Sn 5s and Sn 5p. A shell may have gaps between its marks, so its centre is a mean and needn't be a level. Weight in a distant band can pull a mark far out, and the centre too.", "Densities of states are of both spins, and are converged to about 5%, except beside narrow peaks and in dips. Those at the Fermi level are averaged over about 0.1 eV, so beside a steep edge they take in its tail.", "The rest of the states lies in shells that aren't named, such as most elements' outer s, or in no orbital, as between the atoms. Most metals' empty p shells aren't projected on, so their neighbours' counts and shares take in part of that weight.", "The d shell of Sc is wide enough to take in part of the neighbours' states, so its weight in the filled states and at the Fermi level can be too high.", "These states are calculated without spin–orbit coupling, which would split Sn 5p.", "The remaining notes are on the crystal's structure and ground state.", "r²SCAN puts the magnetic metals Cr, Fe and Co too low in energy beside many of their compounds, so one that has been made can seem unstable, most of all where that element is among its competing phases.", "r²SCAN can give a metal moments that are too large, or that the real one lacks, and can choose the wrong order."], "values": {"filled_shells": {"Sc 3d": {"electrons_per_atom": 1.9, "centre_eV": -1.46, "lower_mark_eV": -3.4, "upper_mark_eV": -0.3}, "Fe 3d": {"electrons_per_atom": 7.0, "centre_eV": -1.83, "lower_mark_eV": -2.5, "upper_mark_eV": -0.9}, "Sn 5s": {"electrons_per_atom": 1.4, "centre_eV": -8.1, "lower_mark_eV": -8.6, "upper_mark_eV": -6.1}, "Sn 5p": {"electrons_per_atom": 3.5, "centre_eV": -2.79, "lower_mark_eV": -4.2, "upper_mark_eV": -1.5}}, "states_at_the_fermi_level_per_eV_per_atom": 0.75, "mean_states_per_eV_per_atom_in_ranges_from_the_fermi_level": {"−1.5 to 0 eV": 0.79, "−0.3 to 0 eV": 0.59, "0 to 0.3 eV": 0.91, "0 to 1.5 eV": 1.13}, "shares_at_the_fermi_level_percent": {"Sc 3d": 81, "Fe 3d": 5, "Sn 5p": 3, "the rest": 11}, "states_at_the_fermi_level_per_eV_per_atom_of_its_element": {"Sc 3d": 0.84, "Fe 3d": 0.39, "Sn 5s": 0.007, "Sn 5p": 0.11}}, "structure": {"cell": {"a": 5.085, "b": 6.48, "c": 14.668}, "sites": [["Sc", "4g", 0, 0.2446, 0], ["Sc", "4i", 0, 0, 0.1881], ["Sc", "8l", 0, 0.2419, 0.3753], ["Fe", "2b", 0, 0.5, 0.5], ["Sn", "4j", 0.5, 0, 0.3142]], "relaxed_in": "r²SCAN", "starting_structure": "a calculated one from the Alexandria database"}, "ground_state": {"method": "r²SCAN", "program": "our DFT code", "energy_above_hull_meV_per_atom": 65, "magnetic_order": "ferrimagnetic"}, "notes_on_the_results": {"notes": ["Within 1.5 eV of the Fermi level the density of states, per eV and atom and averaged over about 0.1 eV, is highest (1.60) at +1.00 eV. Within 1.5 eV of the Fermi level it is lowest (0.49) at −0.30 eV."]}, "run_times": {"this_property": ["Our DFT code, r²SCAN single point with density of states (11 atoms, 8×8×8 k-mesh, 14×14×14 k-mesh for the density of states, spin-polarised): 1.9 min on 16 vCPUs (AMD EPYC)."]}}